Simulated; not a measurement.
{"formula": "K2AuSb", "space_group": "Cmcm", "property": "barrier to an ion's migration", "of": {"ion": "K", "charge": 1, "mechanism": "interstitial", "path": "the easiest that leads in all three directions"}, "method": {"name": "r²SCAN+rVV10 in a supercell, on paths from nudged elastic bands in the learned potential PET-OMat", "program": "The DFT code, with UPET 0.3.1 and ASE 3.30 for the paths", "known_error": "For insulators' own interstitials we have compared only four barriers with measurements, and plain r²SCAN was 0.2 to 0.4 eV too low for F in three fluorites, and 0.06 for Ag in AgBr."}, "notes": ["The barrier is the least energy, above the lowest form of one isolated interstitial, at which the hops that were found join into one network in three directions. The energy to make the interstitial, its binding to other defects, and zero-point motion are left out.", "Each energy has its own size correction, for the strain between the defect and its periodic copies, which the potential finds in a cell of 320 atoms.", "Within one search, any second potential only recalculates the energies, with no atom moved, and its figures aren't given here.", "The search follows a limited number of forms and hops, and can miss a lower path.", "Fixed settings of the search for hops, unless a run says otherwise: BFGS relaxes the defect's forms to 0.015 eV/Å or for 150 steps, whichever comes first. Each hop is first relaxed halfway along, in up to 5 of the roomiest ways past the atoms in between. Only hops that may bear on a barrier, and a few more, get a band, by one of those ways. Another way gets one only if its middle lies below that band's top, so a lower way can be missed. A band starts with 5 to 9 images between its ends, and has springs of 1 eV/Å² and the improved tangent. FIRE moves it to 0.3 eV/Å or for 25 steps, and then, with its top image climbing and looser limits for the others, to 0.04 eV/Å or for 80 steps. A band that passes a resting place is split there. A top image that hasn't settled is then moved on its own, by BFGS. A hop is given up if its ends relax to other places, if over 0.12 eV/Å is left on its top image, or if an atom jumps over 2.2 Å between images. In a larger cell BFGS relaxes each form and saddle to 0.01 eV/Å or for 110 steps, with a saddle kept from moving along its unstable mode, or along its band if none is found. It counts as lost there if its fastest atom's distance to one of its 4 nearest neighbours changes by over 0.3 Å. Any band still running 120 minutes into the search is stopped, and so is any relaxation at 180 minutes.", "Fixed settings of the denser bands in PET-OMat: up to 12 hops that still have no saddle, and may decide the easiest path or the barrier that was asked for, get such bands from two starts, and keep the lower. Those have 7 to 35 images between their ends, whatever number the run has set, and springs of 5 eV/Å². FIRE moves them whole for up to 250 steps, and only then do their top images climb, by BFGS. They are given up 220 minutes into the search, and in this potential the search's other two limits on time are 180 minutes longer than usual.", "Fixed settings of DFT's correction of a hop: it takes up to 10 quasi-Newton steps, which start from the potential's force constants and move no atom over 0.2 Å. They end once the next is predicted to change the energy by under 0.02 eV, or 0.06 after the last that is allowed, and that change is added. A saddle whose first forces reach 0.15 eV/Å (rms) is also tested by a step off it, if any step is left.", "The values leave out spin–orbit coupling.", "The remaining notes are on the crystal's structure and ground state.", "Without spin–orbit coupling, a narrow gap in r²SCAN+rVV10 of a compound of Sb, Te, Hg or Tl can be too wide as well as too narrow."], "values": {"barrier_in_all_three_directions_eV": 0.43, "hops_calculated_in_DFT": [{"between": "form C and form C", "atoms_move_by_Å": [3.97, 1.17, 1.17], "saddle_above_the_lowest_form_eV": 0.43}], "energy_above_the_lowest_form_eV": {"form A": 0.0, "form B": 0.0, "form C": 0.05}, "neighbours_of_the_ion_that_moves_farthest": {"at_the_limiting_saddle": "2 Au at 3.01 to 3.11 Å and 2 K at 3.08 Å", "nearest_other_atom_there": "Sb at 3.26 Å", "nearest_Au_there_had_they_not_moved": "2.56 to 2.84 Å"}, "size_correction_in_the_barrier_eV": -0.05, "by_the_learned_potential_alone": {"barrier_in_all_three_directions_eV": 0.4, "energies_along_the_limiting_hop_without_size_correction_eV": [0.03, 0.09, 0.16, 0.29, 0.42, 0.45, 0.4, 0.27, 0.14, 0.09, 0.03], "limiting_hop_bows_by_Å": 1.5}}, "structure": {"cell": {"a": 10.383, "b": 7.841, "c": 6.458}, "sites": [["K", "8g", 0.1701, 0.3329, 0.25], ["Au", "4a", 0, 0, 0], ["Sb", "4c", 0, 0.7308, 0.25]], "relaxed_in": "r²SCAN+rVV10", "starting_structure": "a calculated one from the Materials Project"}, "ground_state": {"method": "r²SCAN+rVV10", "program": "dft", "energy_above_hull_meV_per_atom": 0, "magnetic_order": "none"}, "notes_on_the_results": {"notes": ["The supercell has 64 atoms and repeats every 13.0 Å, with the crystal's lattice held. The interstitial is made by adding K⁺, against a uniform background charge, so no polaron goes with it. PET-MAD was tried first, but didn't reach the saddle of a hop that might decide the barrier.", "The potential's own figures, the hops' lengths, the neighbours at the saddle and the size corrections come from structures that the learned potential PET-OMat relaxed and DFT didn't. The potential was trained on PBE, and has no notion of charge.", "As the potential relaxes it, without DFT, the interstitial can rest in several forms. Form A is at (0.27, 0.52, 0.08), with 1 Au at 3.00 Å and 3 K at 3.05 to 3.29 Å. Form B, which is as low, is a pair of K atoms 3.12 Å apart, in place of one on a site of K. Form C, which is 0.04 eV higher, is a pair of K atoms 3.06 Å apart, in place of one on a site of K.", "For the lowest interstitial, the limiting saddle and the other forms, DFT's energy is that of a structure which the potential relaxed and DFT didn't, since DFT's forces on it were already small. The path also needs 4 other kinds of hop, with lower saddles, which this calculation left to the potential.", "On the potential's interstitial and saddle, r²SCAN+rVV10 found forces of 0.03 eV/Å (rms), for which the change from relaxing, under 0.02 eV, was only estimated.", "Of 40 candidate hops, the potential has a finished band for 16. The search dropped 21 of the 40 beforehand, for lying over about 5 eV halfway or for sliding to another resting place. With no correction for the cell's size, it has the limiting hop's top at 0.45 eV. The lowest hops that this calculation left to the potential are one from form A to form B, in which 2 atoms move together, by 1.16 and 1.13 Å, with its top at 0.02 eV; one from form A to form A, of 1.02 Å in the bc plane, at 0.02 eV; one from form B to form C, in which 2 atoms move together, by 0.98 and 0.94 Å, at 0.02 eV. Those with no finished band include one from form A to form B, of 1.13 Å, whose roughly relaxed middle lies at 0.03 eV.", "The easiest path, which crosses the crystal along c, takes 0.04 eV, by a calculation that rests partly on structures which only the potential PET-MAD relaxed."]}, "run_times": {"this_property": ["The learned potential PET-MAD, relaxations and nudged elastic bands for an interstitial's hops, then single points of the smaller cell in PET-OMat (65 atoms, at least 19 paths, minima and saddles relaxed again with 321 atoms): 14 min on 16 vCPUs (AMD EPYC).", "The learned potential PET-OMat, relaxations and nudged elastic bands for an interstitial's hops, then single points of the smaller cell in PET-MAD (65 atoms, at least 16 paths, minima and saddles relaxed again with 321 atoms): 13 min on 16 vCPUs (AMD EPYC).", "The learned potential PET-OMat, finite-difference Hessian to precondition DFT's steps, 4 runs (65 atoms): 24 to 27 s each on 4 vCPUs (Intel Xeon), summing to 1.7 min.", "r²SCAN+rVV10 single point, 4 runs (65 atoms, 1 k-point, charged cell): 11 to 20 s each on 16 vCPUs (AMD EPYC), summing to 64 s.", "Together these used 7.5 vCPU-hours."]}}